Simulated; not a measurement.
{"formula": "C8H8O2", "space_group": "P2_1/c", "property": "point defect", "of": {"defect": "F on O's site", "site": ["O", "4e", 0.1147, 0.0512, 0.872]}, "method": {"name": "DD-RSH-CAM supercell at one k-point, with the atoms held where r²SCAN+rVV10 left them after a search in PBEsol, and corrected for its size", "program": "VASP 6.6.1, with our DFT code for the band gap and the permittivities, and pydefect 0.10.1 for the correction", "known_error": "Seventeen donors' levels were 0.19 eV from measured ones on average, but the six deeper than 0.1 eV were 0.4 off and the worst 1.7."}, "notes": ["Charges from +1 to −1 were calculated, in a supercell of 144 atoms whose images lie 11.1 Å apart. There, at one mean-value k-point, away from Γ, VASP relaxed 13 defect structures with PBEsol, and then, with r²SCAN+rVV10, the best at each charge that the defect held. A relaxation stops, often at its first step in the second functional, once it is predicted to gain under 4 meV more in the first or 8 meV in the second, and that gain is counted. One that runs out of steps may have up to 50 meV left. The size correction (after Kumagai and Oba) uses a static permittivity of 2.7 to 4.7 by axis. Of two sites it is on the one that is lowest at a charge of +1, by 0.31 eV in PBEsol. Its other charges were started only there, and on another site its levels may differ.", "Only the nearest neighbours are listed, so longer bonds may be left out.", "In our tests on nine oxides of Zn, Cd or main-group metals, DD-RSH-CAM's gap was always wider than the measured one, by 0.7 eV on average. So this gap may be too wide, and levels may lie nearer one edge or both than is given.", "The remaining notes are on the crystal's structure and ground state.", "In a crystal of molecules, the gap in r²SCAN+rVV10 was typically 35 to 45% narrower than by G₀W₀ in our tests."], "caution": "Some of these results are doubtful; see the notes after them.", "structure": {"cell": {"a": 7.35, "b": 8.375, "c": 10.634, "beta": 93.59}, "sites": [["C", "4e", 0.1128, 0.1724, 0.3382], ["C", "4e", 0.1567, 0.0202, 0.3786], ["C", "4e", 0.1624, 0.1965, 0.9147], ["C", "4e", 0.2496, 0.5066, 0.996], ["C", "4e", 0.2574, 0.2208, 0.0315], ["C", "4e", 0.2855, 0.6715, 0.0369], ["C", "4e", 0.2988, 0.1256, 0.5715], ["C", "4e", 0.3763, 0.7026, 0.1647], ["H", "4e", 0.0399, 0.1925, 0.2479], ["H", "4e", 0.1162, 0.581, 0.8201], ["H", "4e", 0.1652, 0.5343, 0.4275], ["H", "4e", 0.2953, 0.1187, 0.0902], ["H", "4e", 0.2977, 0.6513, 0.2387], ["H", "4e", 0.3692, 0.1085, 0.6631], ["H", "4e", 0.3891, 0.6691, 0.6791], ["H", "4e", 0.5117, 0.6478, 0.1725], ["O", "4e", 0.1147, 0.0512, 0.872], ["O", "4e", 0.24, 0.7164, 0.4665]], "relaxed_in": "r²SCAN+rVV10", "starting_structure": "a measured one from the Crystallography Open Database"}, "values": {"host_band_gap_eV": 5.44, "stable_charges": [1, -1], "further_charges_may_be_stable": true, "transition_levels": [{"charges": "+1/-1", "above_valence_band_eV": 2.95, "below_conduction_band_eV": 2.49}]}, "ground_state": {"method": "r²SCAN+rVV10", "program": "our DFT code", "energy_above_hull_meV_per_atom": 169, "magnetic_order": "none"}, "notes_on_the_results": {"notes": ["VASP then ran DD-RSH-CAM on three of the defect's structures and on the perfect cell, with the atoms held. Those are the states that were stable in r²SCAN or might become so, and the hybrid hasn't tested any other charge. The valence-band top is the perfect cell's highest level, moved by r²SCAN's step from its k-point to the true top, and the gap of 5.4 eV is DD-RSH-CAM's by our DFT code. DD-RSH-CAM's share of exact exchange falls from 100% at short range to 35% at long range, which is the inverse of the crystal's electronic permittivity, and is half way between at 0.4 Å.", "As the Fermi level rises through the gap, the defect's charge goes from +1 to −1. (+1/−1) lies 2.95 eV above the valence-band top and 2.49 eV below the conduction-band bottom. It takes more than one electron at once, but there the charge 0 lies 0.02 eV higher, so near that a negative U isn't shown.", "Counting from the valence-band top, the study from r²SCAN+rVV10's energies, in HSE06's gap of 3.7 eV, has (+1/−1) at 1.84 eV. That puts (+1/−1) 1.85 eV below HSE06's conduction-band bottom.", "At a charge of +1, it has 1 C at 1.37 Å, where O had 1 H at 0.99 Å and 1 C at 1.34 Å (of which 1 H is now 1.94 Å away), and one H atom has moved 1.0 Å away from the defect's site. At a charge of −1, it has 1 H at 1.12 Å, where O had 1 H at 0.99 Å (of which 1 H is now 2.29 Å away), and lies 1.7 Å off the site, and 2 H atoms have moved 1.0 to 1.1 Å off their sites.", "At a charge of +1, DD-RSH-CAM leaves a force of 1.8 eV/Å, net of any in the perfect cell, on an atom, so that state might gain up to some tenths of an eV by relaxing.", "At a charge of +1 and 0 at least one starting structure didn't settle, or rearranged the whole cell, and is left out.", "The remaining notes are on the crystal's structure and ground state.", "Its volume ends 5% smaller than in the measured structure from which it began. The calculation leaves out thermal and zero-point expansion."]}, "run_times": {"this_property": ["Our DFT code, r²SCAN DFPT permittivity and Born charges with their ground state (72 atoms, 24 k-points, further k-points of its own for the field's response): 47 s on 16 vCPUs (Intel Xeon).", "Our DFT code, RPA@r²SCAN dielectric matrix at one q-point with its ground state (72 atoms, 2 k-points, 2,725 empty bands, 100 eV screening cutoff): 8.3 min on 16 vCPUs (Intel Xeon).", "Our DFT code, DD-RSH-CAM single point (72 atoms, 18 k-points): 2.6 min on 32 vCPUs (AMD EPYC).", "Our DFT code, r²SCAN single point, 2 runs (72 atoms): 7 s (18 k-points) and 13 s (60 k-points) on 16 vCPUs (AMD EPYC).", "Our DFT code, r²SCAN single point with band energies, 3 runs (72 atoms): from 7 s (36 k-points, bands at 4 k-points) to 21 s (18 k-points, bands at 68 k-points) on 16 vCPUs (AMD EPYC), summing to 36 s.", "Our DFT code, HSE06 single point (72 atoms, 18 k-points): 1.9 min on 32 vCPUs (AMD EPYC).", "Our DFT code, r²SCAN DFPT Γ-point phonons, permittivity and Born charges with their ground state (72 atoms, 24 k-points, further k-points of its own for the field's response): 3.5 min on 16 vCPUs (AMD EPYC).", "pydefect, finite-size charge corrections, 14 runs: 2 to 3 s each on 4 vCPUs, summing to 38 s.", "Its runs, timed or not, include those on the perfect crystal, and the semilocal search for the defect's structures."]}}